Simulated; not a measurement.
{"formula": "CaAgSb", "space_group": "P6_3mc", "property": "surface energy and band edges", "of": {"face": "(1 0 -1 0)", "termination": "AgSb, with 2 Ca at 1.36 Å beneath it as cut"}, "method": {"name": "r²SCAN+rVV10 on a slab, with HSE06 for the band edges that are marked so", "program": "dft", "known_error": "In our tests on ten faces, ionisation energies were on average 0.4 eV off in HSE06 and 0.8 in r²SCAN, and up to 1.1 and 1.7 too low (MgO), and seven faces' affinities 0.3 and 0.4 eV off on average, and up to 0.9 and 1.2; the surface energy is untested."}, "notes": ["The band edges are the crystal's own, and leave out the face's states in the gap.", "The slab is bare and stoichiometric. A learned potential (PET-OMat) chose its cut and starting positions, from which r²SCAN+rVV10 relaxed it, with its middle held. A reconstruction may have been missed.", "The remaining notes are on the crystal's structure and ground state.", "With spin–orbit coupling a gap in r²SCAN+rVV10 is usually too narrow, so it needn't be nearer the real one than the gap without."], "caution": "The crystal's structure or ground state is in some doubt; see the notes after the results.", "values": {"surface_energy_J_per_m2": 1.15, "ionisation_energy_eV": 4.16, "electron_affinity_eV": 3.81, "ionisation_energy_hse06_eV": 4.18, "electron_affinity_hse06_eV": 3.62, "gap_at_face_eV": 0.16, "empty_surface_states_below_conduction_bottom_eV": 0.2, "tensile_surface_stress_averaged_over_directions_N_per_m": 0.3, "outer_atoms_move_out_from_slab_middle_A": {"Ag": -0.15, "Sb": 0.05}}, "structure": {"cell": {"a": 4.718, "c": 7.642}, "sites": [["Ca", "2a", 0, 0, 0], ["Ag", "2b", "1/3", "2/3", 0.1928], ["Sb", "2b", "1/3", "2/3", 0.7847]], "relaxed_in": "r²SCAN+rVV10", "starting_structure": "a calculated one from the Open Quantum Materials Database", "slab": {"atoms": 36, "thickness_A": 24.5, "surface_cell": {"a": 4.72, "b": 7.64, "gamma": 90.0}}}, "ground_state": {"method": "r²SCAN+rVV10", "program": "dft", "energy_above_hull_meV_per_atom": 6, "magnetic_order": "none"}, "notes_on_the_results": {"notes": ["The cut breaks 11.1 Ag–Sb (2.81 Å) and 11.1 Ca–Sb (3.18 to 3.49 Å) bonds per nm², besides 11.1 Ca–Ag (3.10 to 3.60 Å) contacts, for the two new faces together.", "The values leave out spin–orbit coupling, which takes the crystal's gap from 0.36 to 0.18 eV, and can move both band edges.", "Another cut of this face gives 1.07 J/m².", "The remaining notes are on the crystal's structure and ground state.", "The crystal lies 6 meV per atom above another structure of this formula, one built by analogy with a form of CaAgAs, in space group P-62m.", "In r²SCAN+rVV10, a gap as narrow as this crystal's is often half the real one, or less."]}, "run_times": {"this_property": ["The learned potential PET-OMat, first guess at the structure, which DFT may not use (6 atoms): 9 s on 4 vCPUs (AMD EPYC).", "The learned potential PET-OMat, screening and relaxations of candidate slabs, 5 runs (at most 128 atoms): from 44 s (1 face) to 3.4 min (12 faces) on 16 vCPUs, summing to 7.0 min.", "r²SCAN+rVV10 single point, 22 runs: from 15 s (18 atoms, 144 k-points, cell with vacuum) to 9.9 min (84 atoms, 30 k-points, cell with vacuum) on 16 vCPUs, summing to 37 min.", "r²SCAN+rVV10 single point, 15 runs: from 4 s (6 atoms, 180 k-points) to 98 s (6 atoms, 1,512 k-points) on 4 vCPUs (AMD EPYC), summing to 6.7 min.", "r²SCAN+rVV10 relaxation in a fixed cell, 9 runs (cell with vacuum): from 22 s (24 atoms, 15 k-points, 6 steps) to 3.4 min (84 atoms, 16 k-points, 2 steps) on 16 vCPUs, summing to 10 min.", "r²SCAN+rVV10 single point with band energies, 4 runs (cell with vacuum): from 60 s (36 atoms, 24 k-points, bands at 22 k-points) to 6.2 min (84 atoms, 30 k-points, bands at 14 k-points) on 16 vCPUs, summing to 12 min.", "r²SCAN+rVV10 single point with band energies (6 atoms, 144 k-points, bands at 1 k-point): 5 s on 4 vCPUs (AMD EPYC).", "HSE06 single point (6 atoms, 144 k-points): 18 s on 16 vCPUs (AMD EPYC).", "HSE06 single point, 3 runs (cell with vacuum): from 48 s (30 atoms, 6 k-points) to 63 s (24 atoms, 12 k-points) on 16 vCPUs (AMD EPYC), summing to 2.8 min.", "Together these used 19 vCPU-hours.", "These runs were for 9 cuts of its faces together."]}}